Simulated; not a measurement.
{"formula": "HgZnTe2", "space_group": "P-4m2", "property": "Seebeck coefficient against doping and temperature", "of": {"carriers": "holes"}, "method": {"name": "Boltzmann equation at a constant relaxation time, on r²SCAN's bands with spin–orbit coupling and without rVV10", "program": "The DFT code and BoltzTraP2 26.3.1", "known_error": "In our tests on 18 doped crystals with gaps under 1 eV in r²SCAN, it missed 76 measured coefficients by 24 μV/K in the median, and nine in ten by under 100."}, "notes": ["BoltzTraP2 interpolated the bands from 131 k-points that symmetry leaves distinct, and misses further points near the edges by about 2 meV.", "The undoped values hang on the gap, and the coefficient above all on the assumption that electrons and holes have the same relaxation time. At 300 K they hold only for a perfect crystal, since a real one's defects can outnumber so few carriers.", "Each mass is that of one parabolic band with as many holes and the same conductivity or Seebeck coefficient. Those are of the holes alone, and count the undoped crystal's own among them.", "The values without an axis are for grains of all orientations side by side.", "While one sign of carrier conducts, the coefficient depends on how the relaxation time changes with energy, and not on its length. The second set of values has scattering in proportion to the density of states, which in doped crystals missed measurements by more, nearly always falling short, and sometimes had the wrong sign.", "Doping only moves the Fermi level in the static crystal's bands, which is crude at 10²¹ per cm³. Phonon drag and polarons are left out, and whether the crystal can be so doped or so heated isn't calculated.", "The remaining notes are on the crystal's structure and ground state.", "The ground state's two gaps alone don't show whether spin–orbit coupling has inverted the bands.", "Without spin–orbit coupling, a narrow gap in r²SCAN+rVV10 of a compound of Sb, Te, Hg or Tl can be too wide as well as too narrow.", "With spin–orbit coupling a gap in r²SCAN+rVV10 is usually too narrow, unless the bands are inverted, so it needn't be nearer the real one than the gap without."], "caution": "Some of these results are doubtful; see the notes after them.", "values": {"net_doping_per_cm3": [1e+18, 1e+19, 1e+20, 1e+21], "seebeck_coefficient_microvolt_per_K": {"300 K": [340, 192, 96, 26], "600 K": [255, 319, 164, 55], "900 K": [-90, 303, 214, 84]}, "seebeck_coefficient_with_scattering_by_density_of_states_microvolt_per_K": {"300 K": [196, 48, 48, 2], "600 K": [-287, 103, 80, 11], "900 K": [-186, -203, 84, 23]}, "seebeck_coefficient_by_axis_microvolt_per_K": {"a": {"300 K": [324, 182, 96, 26], "600 K": [243, 313, 163, 54], "900 K": [-97, 296, 213, 84]}, "c": {"300 K": [394, 221, 97, 27], "600 K": [284, 333, 166, 56], "900 K": [-74, 318, 216, 84]}}, "conductivity_over_relaxation_time_1e18_per_ohm_m_s": {"300 K": [0.086, 0.67, 5.1, 41], "600 K": [0.083, 0.56, 5.0, 40], "900 K": [0.41, 0.58, 4.8, 39]}, "conductivity_over_relaxation_time_by_axis_1e18_per_ohm_m_s": {"a": {"300 K": [0.1, 0.73, 5.2, 42], "600 K": [0.088, 0.59, 5.1, 41], "900 K": [0.44, 0.6, 4.9, 40]}, "c": {"300 K": [0.058, 0.56, 5.0, 40], "600 K": [0.071, 0.51, 4.8, 39], "900 K": [0.35, 0.54, 4.6, 38]}}, "undoped_seebeck_coefficient_microvolt_per_K": {"300 K": -391, "600 K": -215, "900 K": -150}, "undoped_seebeck_coefficient_with_scattering_by_density_of_states_microvolt_per_K": {"300 K": -496, "600 K": -244, "900 K": -163}, "undoped_seebeck_coefficient_by_axis_microvolt_per_K": {"a": {"300 K": -383, "600 K": -218, "900 K": -153}, "c": {"300 K": -415, "600 K": -208, "900 K": -142}}, "undoped_conductivity_over_relaxation_time_1e18_per_ohm_m_s": {"300 K": 0.002, "600 K": 0.11, "900 K": 0.51}, "undoped_conductivity_over_relaxation_time_by_axis_1e18_per_ohm_m_s": {"a": {"300 K": 0.0023, "600 K": 0.12, "900 K": 0.55}, "c": {"300 K": 0.0016, "600 K": 0.09, "900 K": 0.43}}, "undoped_carriers_of_each_sign_per_cm3": {"300 K": 3000000000000000.0, "600 K": 2.1e+17, "900 K": 1.3e+18}, "fermi_level_below_the_valence_band_top_eV": {"300 K": [-0.03, 0.04, 0.15, 0.47], "600 K": [-0.15, -0.02, 0.13, 0.46], "900 K": [-0.25, -0.11, 0.09, 0.44]}, "conductivity_mass_in_electron_masses": {"300 K": [0.33, 0.42, 0.55, 0.69], "600 K": [0.48, 0.5, 0.56, 0.7], "900 K": [0.55, 0.55, 0.58, 0.72]}, "seebeck_mass_in_electron_masses": {"300 K": [0.3, 0.42, 0.74, 0.87], "600 K": [0.58, 0.61, 0.75, 0.93], "900 K": [0.71, 0.72, 0.79, 0.98]}, "highest_power_factor_over_relaxation_time_1e10_W_per_m_K2_s": {"300 K": 4.8, "600 K": 15, "900 K": 28}, "doping_at_that_power_factor_per_cm3": {"300 K": 1e+20, "600 K": 2e+20, "900 K": 4e+20}, "seebeck_coefficient_at_that_power_factor_microvolt_per_K": {"300 K": 88, "600 K": 119, "900 K": 119}, "with_a_coefficient_of_at_least_100_microvolt_per_K": {"highest_power_factor_over_relaxation_time_1e10_W_per_m_K2_s": {"300 K": 4.7}, "doping_at_that_power_factor_per_cm3": {"300 K": 9e+19}, "seebeck_coefficient_at_that_power_factor_microvolt_per_K": {"300 K": 101}}, "gap_of_these_bands_eV": 0.29}, "structure": {"cell": {"a": 4.439, "c": 6.341}, "sites": [["Hg", "1a", 0, 0, 0], ["Zn", "1c", 0.5, 0.5, 0.5], ["Te", "2g", 0, 0.5, 0.2717]], "relaxed_in": "r²SCAN+rVV10", "starting_structure": "a calculated one from the Materials Project"}, "ground_state": {"method": "r²SCAN+rVV10", "program": "dft", "energy_above_hull_meV_per_atom": 11, "magnetic_order": "none"}, "notes_on_the_results": {"notes": ["The undoped crystal's own electrons and holes change the coefficient by 10 μV/K or more up to 10¹⁸ per cm³ at 600 K and up to 10¹⁹ at 900 K, and the second set's often at heavier doping and lower temperature too. Those values, of which some even have their sign reversed, hang on the gap, and on giving electrons and holes the same relaxation time. r²SCAN usually makes a gap too narrow. HSE06 gives these bands a gap of 0.67 eV.", "The bands have a gap of 0.29 eV, against a gap of 0.54 eV without spin–orbit coupling.", "Within 0.3 eV of their top, the valence bands have maxima at Γ (one valley) and at Γ (one valley, 0.12 eV lower).", "The highest power factor is sought among the dopings of 10¹⁷ to 10²¹ per cm³ that give the coefficient the carriers' own sign, and leave the Fermi level within 0.5 eV of the gap. At 300 K its coefficient is under 100 μV/K in size, so the carriers' own conduction of heat would leave a poor thermoelectric.", "The remaining notes are on the crystal's structure and ground state.", "Another structure of this formula, one built by analogy in space group I-42d, lies 8 meV per atom below the crystal."]}, "run_times": {"this_property": ["r²SCAN single point, 2 runs (4 atoms): 7 s (72 k-points) and 8 s (294 k-points) on 4 vCPUs (AMD EPYC).", "r²SCAN single point with band energies, 2 runs (4 atoms, 245 k-points): 7 s (bands at 3 k-points) and 15 s (bands at 100 k-points) on 4 vCPUs (AMD EPYC).", "r²SCAN+SOC single point with band energies, 3 runs (4 atoms, 150 k-points): from 17 s (bands at 22 k-points) to 22 s (bands at 37 k-points) on 4 vCPUs (AMD EPYC), summing to 61 s.", "r²SCAN+SOC single point with band energies (4 atoms, 150 k-points, bands at 60 k-points): 9 s on 16 vCPUs (AMD EPYC).", "BoltzTraP2, band interpolation and Boltzmann transport (4 atoms, 8 bands, 131 irreducible k-points): 9 s on 4 vCPUs (AMD EPYC).", "BoltzTraP2, band interpolation and search for valleys (4 atoms, 8 bands, 131 irreducible k-points): 9 s on 4 vCPUs (AMD EPYC).", "Together these used 10 vCPU-minutes."]}}